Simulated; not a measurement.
{"formula": "La3FeO7", "space_group": "Cmcm", "property": "magnetic moments under pressure", "method": {"name": "r²SCAN+U (U = 2.5 eV on Fe), from cells of slightly less and more volume with the shape and atoms relaxed, at 0 K", "program": "dft", "known_error": "In our tests of r²SCAN on three strongly magnetic metals, the net moment's fall with pressure was within 12% of the measured one in two of them, but three times too small in YFe₂, and in 29 crystals whose d ln m/d ln V was 1 or more, another meta-GGA found no magnetic order in half, and typically differed by a factor of two in the rest."}, "notes": ["The remaining notes are on the crystal's structure and ground state.", "r²SCAN+U can choose the wrong magnetic order, or give one to a crystal that really has none."], "caution": "The crystal's structure or ground state is in some doubt; see the notes after the results.", "values": {"log_moment_slope_with_log_volume": 0.79, "hydrostatic_bulk_modulus_GPa": 109}, "structure": {"cell": {"a": 11.216, "b": 7.284, "c": 7.57}, "sites": [["La", "4a", 0, 0, 0], ["La", "8g", 0.2144, 0.3305, 0.25], ["Fe", "4b", 0, 0.5, 0], ["O", "4c", 0, 0.4233, 0.25], ["O", "8g", 0.1303, 0.0363, 0.25], ["O", "16h", 0.1192, 0.3244, 0.5403]], "relaxed_in": "r²SCAN+U (U = 2.5 eV on Fe)", "starting_structure": "a guess, made by putting other elements into another crystal's structure, and relaxing or resizing it with learned potentials"}, "ground_state": {"method": "r²SCAN+U", "program": "dft", "energy_above_hull_meV_per_atom": 99, "magnetic_order": "ferromagnetic", "kind_of_order_is_decided_in_this_method": false}, "notes_on_the_results": {"notes": ["With 2% less and more volume (steps of 0.02 in ln V), and the shape and atoms relaxed, in the same magnetic order, the pressure changes by +2.28 and −2.09 GPa, which is a bulk modulus of 109 GPa. Each 1% of volume changes a by 0.06%, b by 0.49% and c by 0.45%.", "The integral of the spin density's size, which is 0.36 μB per atom, changes by −1.48% when squeezed and by +1.68% when stretched, so d ln m/d ln V is 0.79. The net moment changes by −0.028 and +0.045 μB per formula unit.", "The remaining notes are on the crystal's structure and ground state.", "The magnetic order is undecided, since the lowest states are too close to rank with confidence.", "The crystal comes out as a metal with its U, which suits insulators: a U favours moments, and an order of charges or orbitals that would open a gap can be missed."]}, "run_times": {"this_property": ["r²SCAN+U relaxation in a fixed cell, 6 runs (22 atoms, 300 k-points, spin-polarised): from 50 s (2 steps) to 2.0 min (5 steps) on 16 vCPUs (AMD EPYC), summing to 8.0 min."]}}